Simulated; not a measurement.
{"formula": "Ce3Am2O10", "space_group": "C2/m", "property": "electric field gradients and quadrupole couplings", "method": {"name": "r²SCAN", "program": "dft", "known_error": "In our tests on 74 crystals, none a known magnet or with a U, 83 quadrupole couplings lay typically 10% from the measured ones, but small ones can be far off, and in four salts with nearly degenerate d orbitals Fe's Mössbauer splittings were mostly 1.6 to 3 times too large."}, "notes": ["The gradients are for atoms at rest. Vzz is the tensor's principal value of largest size. A coupling is the size of eQVzz/h, for the isotope's tabulated quadrupole moment Q (Stone, IAEA, INDC(NDS)-0833, 2021). A site's number counts its element's sites in the structure's order.", "Spin–orbit coupling is left out, which can move the gradients at and beside Ce and Am. In our tests it moved some heavy elements' by next to nothing, and Bi's in Bi₂Se₃ by over half.", "The remaining notes are on the crystal's structure and ground state.", "Nearly all the compounds of Am from which the hull is built are copies of like elements' compounds, so a missing competing phase is likelier than usual.", "A partly filled 5f shell has several states in r²SCAN, and a calculation can end in one that is up to 0.1 eV per atom above the lowest, with another gap and another ranking of the magnetic orders. In our tests against measurement, r²SCAN bound trivalent americium too weakly, by about 0.8 eV for each Am atom, and tetravalent by 0.4. So it can make americium divalent where it really isn't.", "The ground state's moments on americium are the spins alone, without the orbital moments that spin–orbit coupling brings. In trivalent americium, the usual kind, the orbital moment cancels the spin, so americium may really have no moment.", "r²SCAN puts the filled 5f levels of americium too high and the empty ones too low, so the real gap may be much wider than r²SCAN's, as it was by 1.5 to 2 eV in our tests of three dioxides.", "r²SCAN can choose the wrong magnetic order, or give one to a crystal that really has none."], "caution": "Some of these results are doubtful; see the notes after them.", "structure": {"cell": {"a": 12.104, "b": 5.415, "c": 8.585, "beta": 134.96}, "sites": [["Ce", "2a", 0, 0, 0], ["Ce", "4i", 0.4007, 0, 0.6004], ["Am", "4i", 0.2, 0, 0.8], ["O", "4h", 0, 0.2467, 0.5], ["O", "8j", 0.1018, 0.2502, 0.9005], ["O", "8j", 0.2003, 0.2515, 0.2994]], "relaxed_in": "r²SCAN", "starting_structure": "a guess, made by putting other elements into another crystal's structure, with its cell estimated from like compounds, by learned potentials and a fit to DFT's volumes"}, "values": {"sites": {"Ce1": {"Vzz_1e21_V_per_m2": null}, "Ce2": {"Vzz_1e21_V_per_m2": null}, "Am": {"Vzz_1e21_V_per_m2": null}, "O1": {"Vzz_1e21_V_per_m2": 1.58, "asymmetry": 0.44, "Vzz_axis": "at 16° to its shortest bond (to Am)", "isotope": "17O", "quadrupole_coupling_size_MHz": 0.976, "highest_NQR_line_MHz": 0.283}, "O2": {"Vzz_1e21_V_per_m2": 1.68, "asymmetry": 0.44, "isotope": "17O", "quadrupole_coupling_size_MHz": 1.04, "highest_NQR_line_MHz": 0.302}, "O3": {"Vzz_1e21_V_per_m2": 1.58, "asymmetry": 0.07, "Vzz_axis": "towards a neighbouring Am", "isotope": "17O", "quadrupole_coupling_size_MHz": 0.98, "highest_NQR_line_MHz": 0.294}}}, "ground_state": {"method": "r²SCAN", "program": "dft", "energy_above_hull_meV_per_atom": 13, "magnetic_order": "antiferromagnetic", "kind_of_order_is_decided_in_this_method": false}, "notes_on_the_results": {"notes": ["In 10²¹ V/m², Vzz comes out as −4.63 (asymmetry 0.87) at Ce1, +1.05 (asymmetry 0.44) at Ce2 and +25.4 (asymmetry 0.43) at Am. That isn't given as a value, since the f shell may be partly filled, and this calculation can't be relied on for which of its orbitals are filled.", "By Löwdin's projections, O1's p orbital along the axis of Vzz holds 1.57 electrons, and the two across it 1.61 each on average; O2's p orbital along the axis of Vzz holds 1.57 electrons, and the two across it 1.61 each on average; O3's p orbital along the axis of Vzz holds 1.58 electrons, and the two across it 1.61 each on average. These counts move charge from anions to cations, so they compare only between sites with like neighbours, and to about 0.03 electron. In our tests an imbalance of under 0.2 electron followed the gradient poorly.", "The gradients are those of the magnetic state, whose order, uneven filling of the orbitals or slight distortion can give a site a gradient or an asymmetry that the structure's symmetry forbids. Where it makes a site's atoms differ, the largest is given. Vzz runs from +1.57 to +1.68 at O2 and from +0.57 to +1.58 at O3. An NQR line leaves out the hyperfine field of that order, which would split it.", "Where the asymmetry is near 1, Vzz's sign and axis say little.", "The remaining notes are on the crystal's structure and ground state.", "The magnetic order is undecided, since the lowest states are too close to rank with confidence.", "The gap depends on the order: in r²SCAN and on the same k-points, another state, with a net moment of 10.0 μB per formula unit, has a gap that is 0.37 eV narrower.", "A distortion to a lower symmetry strains the crystal by up to 1.4% and shifts atoms by up to 0.09 Å, which is averaged out in the structure that is given."]}, "run_times": {"this_property": ["r²SCAN single point with electric field gradients (30 atoms, 240 k-points, spin-polarised): 14 min on 16 vCPUs (Intel Xeon).", "r²SCAN single point (30 atoms, 240 k-points, spin-polarised): 12 min on 16 vCPUs (Intel Xeon).", "Together these used 6.8 vCPU-hours."]}}